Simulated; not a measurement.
{"formula": "ZrRhIrIn", "space_group": "F-43m", "property": "optical response and colour of a metal", "method": {"name": "r²SCAN", "program": "dft", "known_error": "In our tests on 21 metals, its reflectance near 633 nm missed the measured one by 4 percentage points in the median, but by 19 to 28 in copper, TiN and AuAl₂, and in an earlier test by 38 in VN."}, "notes": ["The spectrum is that of independent particles, without local fields or spin–orbit coupling. The free electrons' damping isn't calculated, but taken as 0.1 eV. The transitions between bands are smeared by 0.1 eV, and their lifetimes, which would smooth peaks and dips, are left out.", "A reflectance is a flat surface's at normal incidence, and the colour is that of its mirror reflection in daylight. They and ε are means over polarisations. The film is free-standing and has that mean ε, and the sunlight is AM1.5G. The sphere is far smaller than the wavelength, and a value for a range is a mean over photon energy. The dip is the lowest clear local minimum from 390 to 750 nm, and its place is only rough.", "These are the figures of the magnetic order that is given, and can change much with that order. The plasma energy and colour can be far off if the moments are false.", "The lowest plasmon is taken as the first energy at which ε₁ rises through zero with an ε₂ under 2, or under 5 if that zero is sharp. The strongest peak of energy loss can lie far higher. Over 8 eV ε₁ often grazes zero, so the plasmon can be many eV wide, and another zero could have counted. Its energy hasn't been tested against measurement.", "The remaining notes are on the crystal's structure and ground state.", "The magnetic orders were compared without spin–orbit coupling, which is strong on Rh, and can change which is lowest."], "caution": "The crystal's structure or ground state is in some doubt; see the notes after the results.", "values": {"unscreened_plasma_energy_of_free_electrons_eV": 4.1, "lowest_plasmon_eV": 13.98, "interband_onset_eV": null, "reflectance_percent": {"450 nm": 46, "550 nm": 39, "633 nm": 49, "650 nm": 50}, "permittivity_at_633_nm": {"ε1": 1.9, "ε2": 17}, "dip_in_reflectance": {"wavelength_nm": 500, "reflectance_percent": 38}, "interband_ε2": {"0.5 eV": 43, "0.75 eV": 30, "1 eV": 23, "1.25 eV": 13, "1.5 eV": 19, "2 eV": 15, "3 eV": 19, "5 eV": 12}, "colour_CIELAB": {"L*": 70, "a*": 9, "b*": -4, "C*": 10}, "sunlight_absorbed_by_an_opaque_piece_percent": 50, "daylight_through_a_10_nm_film_percent": 34, "absorption_of_a_small_sphere_in_water_um2_per_um3": {"400 to 700 nm": 11, "700 to 1350 nm": 5.9}, "mean_interband_ε2_from_800_to_2500_nm": 24}, "structure": {"cell": {"a": 6.492}, "sites": [["Zr", "4a", 0, 0, 0], ["Rh", "4c", 0.25, 0.25, 0.25], ["Ir", "4d", 0.75, 0.75, 0.75], ["In", "4b", 0.5, 0.5, 0.5]], "relaxed_in": "r²SCAN", "starting_structure": "a calculated one from the Alexandria database"}, "ground_state": {"method": "r²SCAN", "program": "dft", "energy_above_hull_meV_per_atom": 39, "magnetic_order": "ferromagnetic", "kind_of_order_is_decided_in_this_method": false}, "notes_on_the_results": {"notes": ["The mean ε₁ first rises through zero at 1.17 eV, but with an ε₂ of 14 that is too damped to count as a plasmon. The lowest zero that is sharp, or has little loss, is the plasmon at 13.98 eV.", "Up to 8 eV, the mean ε₂ of the transitions between bands has local peaks of 23 at 1.7 eV and 19 at 3.0 eV. It is already over 1 at 0.3 eV, the lowest energy that is looked at, so no onset is given. A clear window, in which it stays under 1 just above the plasmon, is looked for only where the plasmon lies under 5 eV.", "Between 0.5 and 5 eV, a small sphere of it in water absorbs with its most prominent peak at 2.12 eV, where its cross-section for each volume is 13 μm² per μm³ and ε is 3.8 + 13i. By 5 eV that cross-section has risen further, to 45. The sphere's plasmon needs ε₁ near −3.5 and a small ε₂.", "The remaining notes are on the crystal's structure and ground state.", "The crystal lies 39 meV per atom above another structure of this formula, one from Alexandria in space group I-4m2.", "The magnetic order is undecided, since the lowest states are too close to rank with confidence. DFT often gives a metal weak moments that the real one lacks, so this one's may not be real."]}, "run_times": {"this_property": ["r²SCAN single point with independent-particle optics (4 atoms, 3,456 k-points, 67 bands, k·p interpolation between the k-points, spin-polarised): 1.7 min on 4 vCPUs (AMD EPYC)."]}}